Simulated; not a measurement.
{"formula": "Mg4ZnO5", "space_group": "C2/m", "property": "Raman spectrum", "method": {"name": "harmonic modes at Γ, from force constants, Born charges and Raman tensors by perturbation theory in r²SCAN, with Placzek's formula for a powder's areas at 532 nm and 300 K, off resonance", "program": "The DFT code, with our own scripts for the modes, their symmetries and their areas", "known_error": "In our tests on 40 insulators, half of 110 measured Raman lines were met within 1.4%, and nine in ten within 7%; the line of largest area was the one that is measured strongest in 8 of 10 crystals (whose spectra we took from memory), and no efficiency was set against a measured one."}, "notes": ["Strongest means of largest area. Widths aren't calculated, and a narrow line may stand taller.", "Only a few kinds of bond are examined in naming a mode's motion, so it may also stretch others.", "The remaining notes are on the crystal's structure and ground state.", "The gap in r²SCAN is typically 20 to 30% too narrow, by our tests."], "caution": "Some of these results are doubtful; see the notes after them.", "values": {"lines_allowed_by_symmetry": 12, "strongest_line_cm-1": 551, "strongest_line_percent_of_area": 20, "strongest_line_efficiency_1e-9_per_cm_per_sr": 4.6, "total_efficiency_1e-9_per_cm_per_sr": 23, "lines": [{"frequency_cm-1": 247, "symmetry": "Bg", "area_percent_of_strongest": 11, "kinetic_energy_and_motion": "Mg 75%, O 25%"}, {"frequency_cm-1": 270, "symmetry": "Ag", "area_percent_of_strongest": 39, "kinetic_energy_and_motion": "Mg 84%, O 16%"}, {"frequency_cm-1": 281, "symmetry": "Bg", "area_percent_of_strongest": "<1", "kinetic_energy_and_motion": "Mg 98%"}, {"frequency_cm-1": 321, "symmetry": "Ag", "area_percent_of_strongest": 14, "kinetic_energy_and_motion": "Mg 95%"}, {"frequency_cm-1": 353, "symmetry": "Bg", "area_percent_of_strongest": 83, "kinetic_energy_and_motion": "O 96%"}, {"frequency_cm-1": 386, "symmetry": "Ag", "area_percent_of_strongest": 85, "kinetic_energy_and_motion": "O 54%, Mg 46%; stretches Mg–O"}, {"frequency_cm-1": 405, "symmetry": "Bg", "area_percent_of_strongest": 28, "kinetic_energy_and_motion": "O 77%, Mg 23%; stretches Mg–O"}, {"frequency_cm-1": 414, "symmetry": "Ag", "area_percent_of_strongest": 34, "kinetic_energy_and_motion": "O 53%, Mg 47%"}, {"frequency_cm-1": 435, "symmetry": "Ag", "area_percent_of_strongest": 11, "kinetic_energy_and_motion": "O 80%, Mg 20%; stretches Mg–O"}, {"frequency_cm-1": 486, "symmetry": "Ag", "area_percent_of_strongest": 7, "kinetic_energy_and_motion": "Mg 75%, O 25%"}, {"frequency_cm-1": 551, "symmetry": "Ag", "area_percent_of_strongest": 100, "kinetic_energy_and_motion": "O 94%"}, {"frequency_cm-1": 598, "symmetry": "Ag", "area_percent_of_strongest": 81, "kinetic_energy_and_motion": "O 74%, Mg 26%"}], "optical_modes_by_where_symmetry_allows_them": {"Raman": "8Ag + 4Bg", "infrared": "5Au + 10Bu"}, "mean_electronic_permittivity": 3.28}, "structure": {"cell": {"a": 9.89, "b": 2.984, "c": 7.304, "beta": 119.53}, "sites": [["Mg", "4i", 0.2017, 0, 0.7996], ["Mg", "4i", 0.4016, 0, 0.602], ["Zn", "2a", 0, 0, 0], ["O", "2c", 0, 0, 0.5], ["O", "4i", 0.2013, 0, 0.303], ["O", "4i", 0.3974, 0, 0.1022]], "relaxed_in": "r²SCAN", "starting_structure": "a calculated one from the Alexandria database"}, "ground_state": {"method": "r²SCAN", "program": "dft", "energy_above_hull_meV_per_atom": 18, "magnetic_order": "none"}, "notes_on_the_results": {"notes": ["The line at 386 cm⁻¹ is 85% as strong as the strongest, so a small error could make them change places.", "In the vibration at 551 cm⁻¹, with the largest move of an atom taken as 0.1 Å, the first-order changes of length include −0.05 to +0.07 Å for Mg–O (2.09 to 2.11 Å long) and +0.03 to +0.06 Å for Zn–O (2.13 to 2.14 Å long).", "For the three strongest lines, the sites with at least 15% of the kinetic energy are: O3 (68%) and O2 (26%) in the Ag line at 551 cm⁻¹; O2 (40%) and Mg1 (32%) in the Ag line at 386 cm⁻¹; O3 (78%) and O2 (17%) in the Bg line at 353 cm⁻¹. An element's sites are numbered in the structure's order.", "A separate calculation of its harmonic spectrum, by frozen waves, found no imaginary mode at its own wavevectors."]}, "run_times": {"this_property": ["r²SCAN DFPT Γ-point phonons, permittivity and Born charges with their ground state (10 atoms, 108 k-points, further k-points of its own for the field's response): 68 s on 4 vCPUs (Intel Xeon Platinum 8488C).", "r²SCAN DFPT Raman tensors and χ⁽²⁾ with their ground state (10 atoms, 36 k-points, 243-point k-mesh for the density and further k-points of its own for the field's response): 23 s on 16 vCPUs (AMD EPYC).", "Together these used 11 vCPU-minutes."]}}